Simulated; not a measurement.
{"formula": "Rb2TcBrCl5", "space_group": "I4mm", "property": "altermagnetism and spin splitting", "method": {"name": "r²SCAN+rVV10", "program": "dft", "known_error": "Its classing of a given order agreed with a second analysis for all 137 antiferromagnets in our tests, so it is as sure as the calculated order and structure."}, "notes": ["The remaining notes are on the crystal's structure and ground state.", "Without a U, the gap in r²SCAN+rVV10 of a compound with moments on an open d shell can be several times too narrow.", "r²SCAN+rVV10 can choose the wrong magnetic order, or give one to a crystal that really has none."], "structure": {"cell": {"a": 7.058, "c": 9.954}, "sites": [["Rb", "4b", 0, 0.5, 0], ["Tc", "2a", 0, 0, 0.2509], ["Br", "2a", 0, 0, -0.0012], ["Cl", "2a", 0, 0, 0.4889], ["Cl", "8c", 0.2367, 0.2367, 0.2496]], "relaxed_in": "r²SCAN+rVV10", "starting_structure": "a calculated one from the Alexandria database"}, "values": {"is_altermagnet": false, "largest_spin_moment_within_a_sphere_μB": 2.07}, "ground_state": {"method": "r²SCAN+rVV10", "program": "dft", "energy_above_hull_meV_per_atom": 4, "magnetic_order": "antiferromagnetic"}, "notes_on_the_results": {"notes": ["In the calculated order, spins are opposed in 2/3 of the Tc–Tc pairs at 7.05 Å and in none at 9.95 Å. The real crystal's pattern can be another.", "It isn't an altermagnet, since a translation takes one spin's atoms to the other's, which makes the two spins' bands the same at every k-point. None of the orders that were searched is one."]}}